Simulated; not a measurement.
{"formula": "Zr3Al", "space_group": "Pm-3m", "property": "relaxed structure and ground state", "method": {"name": "PBE", "program": "dft", "in_general": "The crystal is relaxed with density functional theory in a plane-wave PAW code, using PBE, a GGA functional, with spin. DFT starts from a learned potential's guess (PET-MAD or PET-OMat) where that lies near the starting structure, and from the starting structure too where the guess goes far. A few collinear magnetic orders are tried wherever a moment survives, and the relaxation keeps the starting symmetry unless such an order lowers it. All this is at 0 K, for perfectly ordered crystals, without zero-point energy, spin–orbit coupling, a Hubbard U or long-range dispersion forces."}, "values": {"volume_Å3_per_atom": 21.01, "density_g_per_cm3": 5.94, "formation_energy_eV_per_atom": -0.301, "band_gap_eV": 0.0, "magnetic_order": "none"}, "structure": {"cell": {"a": 4.38}, "sites": [["Zr", "3c", 0, 0.5, 0.5], ["Al", "1a", 0, 0, 0]], "relaxed_in": "PBE", "starting_structure": "a calculated one from the Materials Project", "before_relaxation": {"space_group": "Pm-3m", "cell": {"a": 4.377}, "sites": [["Zr", "3c", 0, 0.5, 0.5], ["Al", "1a", 0, 0, 0]]}}, "notes_on_the_results": {"notes": ["Relaxed Zr₃Al: space group Pm-3m, 4 atoms in the primitive cell, 21.01 Å³ per atom, 5.94 g/cm³", "Neighbours: Zr has 8 Zr at 3.10 Å and 4 Al at 3.10 Å [cuboctahedron]. Al has 12 Zr at 3.10 Å [cuboctahedron].", "Formation energy: −0.301 eV per atom, from hcp Zr (space group P6_3/mmc) and fcc Al (space group Fm-3m).", "Magnetism: no moments. No lower state came from starting with parallel spins.", "Band gap (PBE): none, so it is a metal. The density of states at the Fermi level, averaged over about 0.1 eV, is 0.71 per eV per atom."]}, "run_times": {"this_calculation": ["PBE single point, 4 runs (4 atoms): from 3 s (108 k-points, spin-polarised) to 6 s (500 k-points, spin-polarised, light settings) on 4 vCPUs (AMD EPYC), summing to 19 s.", "PBE relaxation, 2 runs (4 atoms): 4 s (500 k-points, 5 steps) and 10 s (2,916 k-points, 4 steps) on 4 vCPUs (AMD EPYC).", "PBE single point with band energies (4 atoms, 9×9×9 k-mesh, bands at 118 k-points): 8 s on 4 vCPUs (AMD EPYC).", "Together these used 2.7 vCPU-minutes."]}}